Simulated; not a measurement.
{"formula": "Y6MnSn2S14", "space_group": "P3", "property": "band gap and magnetic moments under pressure", "method": {"name": "r²SCAN, from cells of slightly less and more volume with the shape and atoms relaxed, at 0 K", "program": "dft", "known_error": "In our tests of r²SCAN on nine mostly stiff crystals without moments, the gap's dE/d ln V was on average 1.0 eV from the measured one and its dE/dP 7 meV per GPa, though a soft crystal's error per GPa can be many times that, and those tests say nothing of a magnet's slopes."}, "notes": ["The slopes leave out spin–orbit coupling, which can change them.", "The remaining notes are on the crystal's structure and ground state.", "r²SCAN can choose the wrong magnetic order, or give one to a crystal that really has none."], "caution": "Some of these results are doubtful; see the notes after them.", "structure": {"cell": {"a": 9.696, "c": 6.235}, "sites": [["Y", "3d", 0.1541, 0.3581, 0], ["Y", "3d", 0.3632, 0.2098, 0.5124], ["Mn", "1a", 0, 0, 0.328], ["Sn", "1b", "1/3", "2/3", 0.4386], ["Sn", "1c", "2/3", "1/3", 0.9504], ["S", "1b", "1/3", "2/3", 0.8204], ["S", "1c", "2/3", "1/3", 0.3305], ["S", "3d", 0.1105, 0.2503, 0.5842], ["S", "3d", 0.0819, 0.5596, 0.2591], ["S", "3d", 0.2498, 0.1375, 0.1055], ["S", "3d", 0.5199, 0.0817, 0.7702]], "relaxed_in": "r²SCAN", "starting_structure": "a guess, made by putting other elements into a known structure and scaling its cell"}, "values": {"gap_slope_with_pressure_meV_per_GPa": 8.1, "gap_slope_with_log_volume_eV": -0.52, "least_direct_gap_slope_with_log_volume_eV": -0.49, "log_moment_slope_with_log_volume": 0.01, "hydrostatic_bulk_modulus_GPa": 64.2}, "ground_state": {"method": "r²SCAN", "program": "dft", "energy_above_hull_meV_per_atom": 29, "band_gap_eV": 1.65, "band_gap_with_spin_orbit_eV": 1.65, "magnetic_order": "antiferromagnetic"}, "notes_on_the_results": {"notes": ["With 2% less and more volume (steps of 0.02 in ln V), and the shape and atoms relaxed, in the same magnetic order, the pressure changes by +1.34 and −1.23 GPa, which is a bulk modulus of 64.2 GPa. Each 1% of volume changes a by 0.30% and c by 0.40%.", "The r²SCAN gap changes by +10 meV when squeezed and by −11 meV when stretched, so dE/d ln V is −0.52 eV and dE/dP is 8.1 meV per GPa.", "The least direct gap changes by +9 meV when squeezed and by −11 meV when stretched, so its dE/d ln V is −0.49 eV and its dE/dP is 7.7 meV per GPa.", "The integral of the spin density's size, which is 0.22 μB per atom, changes by −0.02% when squeezed and by +0.02% when stretched, so d ln m/d ln V is 0.01.", "A slope of under 1 eV in the volume is within the method's error, so even its sign is unsure.", "The remaining notes are on the crystal's structure and ground state.", "The crystal's relaxation moved far from the starting structure.", "Without a U, the gap in r²SCAN of a compound with moments on an open d shell can be several times too narrow."]}, "run_times": {"this_property": ["r²SCAN relaxation in a fixed cell, 7 runs (46 atoms, 48 k-points, spin-polarised): from 32 s (3 steps) to 99 s (5 steps) on 16 vCPUs (AMD EPYC), summing to 7.4 min.", "r²SCAN single point with band energies, 3 runs (46 atoms, 48 k-points, bands at 16 k-points, spin-polarised): 31 to 58 s each on 16 vCPUs (AMD EPYC), summing to 2.4 min.", "Together these used 2.6 vCPU-hours."]}}